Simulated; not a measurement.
{"formula": "TaMnSi2", "space_group": "Immm", "property": "relaxed structure and formation energy", "method": {"name": "r²SCAN", "program": "dft", "known_error": "On magnetic metals in our tests, it missed measured formation enthalpies by 0.08 eV per atom and volumes by 2% on average. Its competing phases and elements may have used any of our builds. Put on one zero, their energies agreed within 0.13 meV per atom in nine of ten, but about one magnetic run in fifty ended in another state."}, "notes": ["A learned potential took the relaxation's first steps, and DFT finished it. No distortion of lower symmetry was looked for, except any that an order of spins or orbitals brings, so the crystal may be unstable against one.", "The values with spin–orbit coupling rest on a further run, with no atom moved and the spins started along c. All the others leave it out.", "The hull is built from a list of measured and predicted phases of these elements, in the same method. Most of those were relaxed by a learned potential and then loosely by DFT, which in a few left the potential's cell as it was.", "In our tests the cohesive energies of 22 transition metals missed by 0.4 eV per atom on average, and a compound carries its elements' errors in proportion.", "The states at the Fermi level are averaged over about 0.1 eV.", "A label such as Ta1 counts that element's sites, in the structure's order.", "The formation energy is relative to bcc Ta, antiferromagnetic δ-Mn (lower in r²SCAN than its usual form) and diamond Si.", "Our list of phases has no other structure of this formula, so none was compared.", "r²SCAN can give a metal moments that are too large, or that the real one lacks, and can choose the wrong order."], "values": {"formation_energy_eV_per_atom": -0.453, "energy_above_hull_meV_per_atom": 20, "cohesive_energy_eV_per_atom": 5.58, "band_gap_eV": 0.0, "states_at_fermi_level_per_eV_per_atom": 0.36, "unenhanced_sommerfeld_coefficient_mJ_per_K2_per_mol_of_atoms": 0.86, "density_g_per_cm3": 9.13, "volume_Å3_per_atom": 13.29, "magnetic_order": "antiferromagnetic", "kind_of_order_is_decided_in_this_method": true, "net_moment_μB_per_formula_unit": 0.0, "formation_energy_with_spin_orbit_eV_per_atom": -0.452, "band_gap_with_spin_orbit_eV": 0.0, "states_at_fermi_level_with_spin_orbit_per_eV_per_atom": 0.37, "dimensions_of_bonding": 3, "is_polar": false, "nearest_neighbours_Å": {"Mn–Si": 2.31, "Si–Si": 2.33, "Ta–Si": 2.65}, "neighbours": {"Ta1": "7 Si (1 at 2.67, 4 at 2.69 and 2 at 2.73 Å), 6 Mn (4 at 2.91 and 2 at 3.05 Å) and 4 Ta at 3.20 Å", "Ta2": "8 Si at 2.65 to 2.82 Å, 4 Mn (2 at 2.89 and 2 at 2.94 Å) and 3 Ta (1 at 3.09 and 2 at 3.20 Å)", "Mn1": "6 Si (2 at 2.31, 2 at 2.32 and 2 at 2.36 Å) and 6 Ta (4 at 2.94 and 2 at 3.05 Å) [icosahedron]", "Mn2": "6 Si (2 at 2.39, 2 at 2.41 and 2 at 2.45 Å), 2 Mn at 2.49 Å and 4 Ta (2 at 2.89 and 2 at 2.91 Å) [icosahedron]", "Si1": "2 Mn at 2.31 Å, 2 Si at 2.41 and 2.58 Å and 6 Ta (4 at 2.68 and 2 at 2.69 Å)", "Si2": "2 Mn at 2.32 Å, 6 Si (1 at 2.42, 1 at 2.57 and 4 at 2.83 Å) and 4 Ta at 2.82 Å", "Si3": "4 Mn at 2.45 Å, 3 Ta (2 at 2.66 and 1 at 2.67 Å) and 6 Si at 2.94 Å", "Si4": "4 Mn at 2.39 Å, 4 Ta (2 at 2.65 and 2 at 2.73 Å) and 4 Si (2 at 2.85 and 2 at 2.94 Å) [distorted icosahedron]", "Si5": "6 Si (1 at 2.33 and 5 at 2.83 to 2.94 Å), 3 Mn (1 at 2.36 and 2 at 2.41 Å) and 3 Ta (1 at 2.69 and 2 at 2.72 Å) [distorted icosahedron]"}, "lowest_mixture_of_other_formulas": [{"formula": "TaSi2", "space_group": "P6_422", "share_of_atoms": 0.469, "formation_energy_eV_per_atom": -0.46, "structure_is_from": "the Materials Project"}, {"formula": "TaMnSi", "space_group": "Pnma", "share_of_atoms": 0.281, "formation_energy_eV_per_atom": -0.581, "structure_is_by_analogy": true}, {"formula": "Mn5Si3", "space_group": "P6_3/mcm", "share_of_atoms": 0.25, "formation_energy_eV_per_atom": -0.378, "structure_is_from": "the Materials Project"}], "energy_above_that_mixture_meV_per_atom": 20}, "structure": {"cell": {"a": 4.986, "b": 7.694, "c": 16.625}, "sites": [["Ta", "4i", 0, 0, 0.1424], ["Ta", "8l", 0, 0.2628, 0.4069], ["Mn", "4g", 0, 0.2492, 0], ["Mn", "8k", 0.25, 0.25, 0.25], ["Si", "4e", 0.2583, 0, 0], ["Si", "4f", 0.2575, 0.5, 0], ["Si", "4i", 0, 0, 0.3028], ["Si", "4j", 0.5, 0, 0.209], ["Si", "8l", 0, 0.3488, 0.1343]], "relaxed_in": "r²SCAN", "before_relaxation": {"source": "a calculated one from the Open Quantum Materials Database", "space_group": "Immm", "cell": {"a": 5.017, "b": 7.684, "c": 16.649}, "sites": [["Ta", "4i", 0, 0, 0.1409], ["Ta", "8l", 0, 0.2637, 0.4064], ["Mn", "4g", 0, 0.2508, 0], ["Mn", "8k", 0.25, 0.25, 0.25], ["Si", "4e", 0.2572, 0, 0], ["Si", "4f", 0.2592, 0.5, 0], ["Si", "4i", 0, 0, 0.3014], ["Si", "4j", 0.5, 0, 0.2099], ["Si", "8l", 0, 0.3476, 0.1353]]}}, "run_times": {"relaxation_and_ground_state": ["The learned potential PET-OMat, first guess at the structure, which DFT may not use (24 atoms): 7 s on 4 vCPUs (AMD EPYC).", "r²SCAN single point (24 atoms, 36 k-points, spin-polarised): 28 s on 4 vCPUs (AMD EPYC).", "r²SCAN single point, 24 runs: from 9 s (24 atoms, 135 k-points, light settings) to 2.0 min (48 atoms, 160 k-points, spin-polarised) on 16 vCPUs, summing to 15 min.", "r²SCAN relaxation, 6 runs (spin-polarised): from 27 s (24 atoms, 135 k-points, 4 steps) to 88 s (48 atoms, 64 k-points, 5 steps) on 16 vCPUs (AMD EPYC), summing to 4.6 min.", "r²SCAN single point, 7 runs (spin-polarised, light settings): from 73 s to 12 min (both of those: 24 atoms, 135 k-points) on 16 vCPUs (AMD EPYC), summing to 40 min.", "r²SCAN single point with band energies (48 atoms, 160 k-points, bands at 100 k-points, spin-polarised): 3.1 min on 16 vCPUs (AMD EPYC).", "r²SCAN single point with density of states (48 atoms, 30 k-points, 240-point k-mesh for the density of states, spin-polarised): 74 s on 16 vCPUs (AMD EPYC).", "r²SCAN+SOC single point with density of states (48 atoms, 30 k-points, 240-point k-mesh for the density of states): 3.2 min on 16 vCPUs (AMD EPYC).", "Together these used 18 vCPU-hours."]}}